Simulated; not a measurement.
{"formula": "Ba3AgUS6", "space_group": "R-3c", "property": "electric field gradients and quadrupole couplings", "method": {"name": "r²SCAN+rVV10", "program": "dft", "known_error": "In our tests on 74 crystals, none a known magnet or with a U, 83 quadrupole couplings lay typically 10% from the measured ones, but small ones can be far off, and in four salts with nearly degenerate d orbitals Fe's Mössbauer splittings were mostly 1.6 to 3 times too large."}, "notes": ["The gradients are for atoms at rest. Vzz is the tensor's principal value of largest size. A coupling is the size of eQVzz/h, for the isotope's tabulated quadrupole moment Q (Stone, IAEA, INDC(NDS)-0833, 2021).", "Spin–orbit coupling is left out, which can move the gradients at and beside U. In our tests it moved some heavy elements' by next to nothing, and Bi's in Bi₂Se₃ by over half.", "The gradients are those of the magnetic state, whose order, uneven filling of the orbitals or slight distortion can give a site a gradient or an asymmetry that the structure's symmetry forbids. Where it makes a site's atoms differ, the largest is given. An NQR line leaves out the hyperfine field of that order, which would split it.", "The remaining notes are on the crystal's structure and ground state.", "A partly filled 5f shell has several states in r²SCAN, and a calculation can end in one that is up to 0.1 eV per atom above the lowest, with another gap and another ranking of the magnetic orders.", "The ground state's moments on uranium are the spins alone, without the orbital moments that spin–orbit coupling brings. The real moments on uranium, and their order, may be quite different, or they may vanish.", "r²SCAN puts the filled 5f levels of uranium too high and the empty ones too low, so the real gap may be much wider than r²SCAN's.", "With spin–orbit coupling a gap in r²SCAN+rVV10 is usually too narrow, so it needn't be nearer the real one than the gap without.", "r²SCAN+rVV10 can choose the wrong magnetic order, or give one to a crystal that really has none."], "caution": "Some of these results are doubtful; see the notes after them.", "structure": {"cell": {"a": 12.209, "c": 13.889}, "sites": [["Ag", "6a", 0, 0, 0.25], ["Ba", "18e", 0.374, 0, 0.25], ["U", "6b", 0, 0, 0], ["S", "36f", 0.0263, 0.1848, 0.3895]], "relaxed_in": "r²SCAN+rVV10", "starting_structure": "a calculated one from the Materials Project"}, "values": {"sites": {"Ag": {"Vzz_1e21_V_per_m2": -2.81, "asymmetry": 0.0}, "Ba": {"Vzz_1e21_V_per_m2": 5.8, "asymmetry": 0.96, "isotope": "137Ba", "quadrupole_coupling_size_MHz": 33.1, "highest_NQR_line_MHz": 18.9}, "U": {"Vzz_1e21_V_per_m2": null}, "S": {"Vzz_1e21_V_per_m2": 2.25, "asymmetry": 0.77, "Vzz_axis": "towards a neighbouring Ag", "isotope": "33S", "quadrupole_coupling_size_MHz": 3.78, "highest_NQR_line_MHz": 2.07}}}, "ground_state": {"method": "r²SCAN+rVV10", "program": "dft", "energy_above_hull_meV_per_atom": 0, "magnetic_order": "antiferromagnetic"}, "notes_on_the_results": {"notes": ["In 10²¹ V/m², Vzz comes out as +0.41 (asymmetry 0.07) at U. That isn't given as a value, since the f shell may be partly filled, and this calculation can't be relied on for which of its orbitals are filled.", "By Löwdin's projections, S's p orbital along the axis of Vzz holds 1.56 electrons, and the two across it 1.55 each on average. These counts move charge from anions to cations, so they compare only between sites with like neighbours, and to about 0.03 electron. In our tests an imbalance of under 0.2 electron followed the gradient poorly.", "Where the asymmetry is near 1, Vzz's sign and axis say little.", "The remaining notes are on the crystal's structure and ground state.", "The ground state's band edges weren't searched for again with spin–orbit coupling, so its gap with that may be too wide."]}, "run_times": {"this_property": ["r²SCAN+rVV10 single point with electric field gradients (44 atoms, 40 k-points, spin-polarised): 2.9 min on 16 vCPUs (AMD EPYC).", "r²SCAN+rVV10 single point (44 atoms, 40 k-points, spin-polarised): 2.8 min on 16 vCPUs (AMD EPYC).", "Together these used 91 vCPU-minutes."]}}